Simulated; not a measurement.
{"formula": "Sc2TiInC", "space_group": "P4/mmm", "property": "relaxed structure and formation energy", "method": {"name": "r²SCAN", "program": "dft", "known_error": "On alloys and other crystals with few anions or none in our tests, it missed measured formation enthalpies by 0.05 eV per atom and volumes by 1.5% on average. Its competing phases and elements may have used any of our builds. Put on one zero, their energies agreed within 0.13 meV per atom in nine of ten, but about one magnetic run in fifty ended in another state."}, "notes": ["A learned potential took the relaxation's first steps, and DFT finished it. No distortion of lower symmetry was looked for, except any that an order of spins or orbitals brings, so the crystal may be unstable against one.", "The hull is built from a list of measured and predicted phases of these elements, in the same method. Most of those were relaxed by a learned potential and then loosely by DFT, which in a few left the potential's cell as it was.", "In our tests the cohesive energies of 22 transition metals missed by 0.4 eV per atom on average, and a compound carries its elements' errors in proportion.", "The states at the Fermi level are averaged over about 0.1 eV.", "Our list of phases has no other structure of this formula, so none was compared."], "caution": "Some of these results are doubtful; see the notes after them.", "structure": {"cell": {"a": 4.513, "c": 4.283}, "sites": [["Sc", "2e", 0, 0.5, 0.5], ["Ti", "1a", 0, 0, 0], ["In", "1c", 0.5, 0.5, 0], ["C", "1b", 0, 0, 0.5]], "relaxed_in": "r²SCAN", "before_relaxation": {"source": "a calculated one from the Alexandria database", "space_group": "P4/mmm", "cell": {"a": 4.526, "c": 4.303}, "sites": [["Sc", "2e", 0, 0.5, 0.5], ["Ti", "1a", 0, 0, 0], ["In", "1c", 0.5, 0.5, 0], ["C", "1b", 0, 0, 0.5]]}}, "values": {"formation_energy_eV_per_atom": -0.724, "energy_above_hull_meV_per_atom": 32, "cohesive_energy_eV_per_atom": 5.27, "band_gap_eV": 0.0, "states_at_fermi_level_per_eV_per_atom": 0.42, "unenhanced_sommerfeld_coefficient_mJ_per_K2_per_mol_of_atoms": 0.99, "density_g_per_cm3": 5.04, "volume_Å3_per_atom": 17.44, "magnetic_order": "antiferromagnetic", "kind_of_order_is_decided_in_this_method": false, "net_moment_μB_per_formula_unit": 0.0, "dimensions_of_bonding": 3, "is_polar": false, "nearest_neighbours_Å": {"Ti–C": 2.14, "Sc–C": 2.26, "Sc–In": 3.11}, "neighbours": {"Sc": "2 C at 2.26 Å (180° apart), 4 Ti at 3.11 Å, 4 In at 3.11 Å and 4 Sc at 3.19 Å", "Ti": "2 C at 2.14 Å (180° apart), 8 Sc at 3.11 Å and 4 In at 3.19 Å", "In": "8 Sc at 3.11 Å and 4 Ti at 3.19 Å [cuboctahedron]", "C": "2 Ti at 2.14 Å and 4 Sc at 2.26 Å [CTi₂Sc₄ octahedron]"}, "lowest_mixture_of_other_formulas": [{"formula": "Sc3InC", "space_group": "Pm-3m", "share_of_atoms": 0.667, "formation_energy_eV_per_atom": -0.812, "structure_is_from": "the Materials Project"}, {"formula": "Ti3InC", "space_group": "Pm-3m", "share_of_atoms": 0.333, "formation_energy_eV_per_atom": -0.645, "structure_is_from": "the Materials Project"}], "energy_above_that_mixture_meV_per_atom": 32}, "notes_on_the_results": {"notes": ["The formation energy is relative to hcp Sc (ferromagnetic in r²SCAN, unlike the real metal; the moments lower that metal by about 40 meV per Sc atom), ω-Ti (lower in r²SCAN than its usual form), tetragonal In and graphite.", "The magnetic order is undecided, since the lowest states are too close to rank with confidence. Only some starts reach its moments, and DFT often gives such a metal moments that the real one lacks, so this one's may not be real."]}, "run_times": {"relaxation_and_ground_state": ["The learned potential PET-MAD, first guess at the structure, which DFT may not use (5 atoms): 12 s on 4 vCPUs (AMD EPYC).", "r²SCAN single point, 14 runs: from 6 s (5 atoms, 96 k-points, spin-polarised) to 18 s (10 atoms, 180 k-points, spin-polarised, light settings) on 4 vCPUs, summing to 2.6 min.", "r²SCAN single point (10 atoms, 512 k-points, spin-polarised): 18 s on 16 vCPUs (AMD EPYC).", "r²SCAN relaxation, 2 runs (5 atoms, 384 k-points, spin-polarised, 4 steps): 16 to 26 s each on 4 vCPUs.", "r²SCAN single point with band energies (10 atoms, 512 k-points, bands at 221 k-points, spin-polarised): 17 s on 16 vCPUs (AMD EPYC).", "Together these used 23 vCPU-minutes."]}}